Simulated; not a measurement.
{"formula": "Cs3As2Cl9", "space_group": "P-3m1", "property": "phonon spectrum", "method": {"name": "harmonic phonons by finite displacements in r²SCAN+rVV10", "program": "The DFT code for the forces and phonopy 4.13 for the interpolation, with our own scripts for the force constants and sums", "known_error": "In our tests of r²SCAN on insulators without moments, the highest optical frequency at Γ, without any longitudinal shift, was typically 1.3% from the measured one (91 crystals) and the entropy at 298 K 1.2% (62), with nine in ten within about 6 and 4%, but one soft polar mode was 30% too low."}, "notes": ["The force constants are from frozen waves at 4 distinct wavevectors, on a superlattice that is at least 14 Å across.", "The LO–TO splitting is from Born charges and ε∞ found by perturbation theory with r²SCAN.", "The sums over the modes are given whether or not the crystal survives to each temperature, and leave out anharmonicity and thermal expansion.", "An instability between the calculated wavevectors could be missed, as could a weak one to a uniform strain.", "The Debye temperature is that of a Debye spectrum with the same mean frequency, and can lie far from the usual one, which rests on the sound waves.", "The dispersion's lines are in the reciprocal axes of the conventional cell, and run from Γ up to the wave that doubles the primitive cell. A point with * is interpolated, which is least sure for the lowest branches, and can make a real mode imaginary. At ζ = 0 the longitudinal modes have their shift for that direction.", "The remaining notes are on the crystal's structure and ground state.", "The gap of a halide in r²SCAN+rVV10 is typically 25 to 35% too narrow, by our tests."], "structure": {"cell": {"a": 7.311, "c": 8.918}, "sites": [["Cs", "1a", 0, 0, 0], ["Cs", "2d", "1/3", "2/3", 0.3239], ["As", "2d", "1/3", "2/3", 0.8124], ["Cl", "3e", 0.5, 0, 0], ["Cl", "6i", 0.1782, 0.8218, 0.6697]], "relaxed_in": "r²SCAN+rVV10", "starting_structure": "a calculated one from the Materials Project"}, "values": {"has_imaginary_modes": false, "highest_frequency_cm-1": 319, "optical_frequencies_at_gamma_cm-1": [47, 47, 48, 50, 50, 55, 65, 68, 68, 71, 73, 73, 76, 76, 88, 106, 106, 108, 108, 125, 125, 126, 126, 139, 139, 140, 156, 156, 159, 159, 160, 180, 182, 259, 259, 260, 260, 287, 319], "frequencies_at_zone_boundary_cm-1": {"A": [22, 22, 39, 39, 41, 53, 53, 54, 61, 62, 62, 64, 64, 70, 70, 83, 83, 94, 97, 103, 105, 105, 122, 122, 123, 123, 137, 137, 142, 157, 157, 159, 159, 164, 181, 244, 250, 250, 271, 271, 312, 318], "M": [32, 37, 39, 45, 47, 49, 52, 52, 58, 63, 67, 69, 70, 79, 83, 84, 92, 94, 94, 102, 104, 104, 113, 121, 129, 132, 135, 140, 144, 155, 156, 157, 167, 171, 180, 181, 251, 264, 270, 288, 300, 301], "L": [37, 39, 40, 47, 48, 50, 52, 54, 61, 61, 64, 68, 74, 79, 82, 88, 88, 88, 90, 101, 105, 110, 117, 123, 131, 132, 137, 138, 142, 155, 156, 159, 164, 167, 176, 182, 260, 260, 268, 275, 297, 310]}, "dispersion_cm-1": {"(ζ, 0, 0)": {"ζ = 0": [0, 0, 0, 47, 47, 48, 50, 51, 55, 65, 68, 71, 73, 73, 74, 76, 76, 88, 106, 106, 108, 113, 125, 125, 126, 129, 139, 141, 151, 156, 156, 159, 160, 180, 182, 207, 259, 259, 260, 287, 300, 319], "ζ = 1/4*": [19, 22, 37, 46, 47, 50, 51, 51, 52, 66, 67, 70, 73, 75, 77, 78, 80, 91, 101, 106, 108, 113, 116, 119, 131, 134, 137, 137, 149, 156, 156, 158, 160, 177, 178, 196, 253, 260, 267, 289, 300, 311], "ζ = 1/2": [32, 37, 39, 45, 47, 49, 52, 52, 58, 63, 67, 69, 70, 79, 83, 84, 92, 94, 94, 102, 104, 104, 113, 121, 129, 132, 135, 140, 144, 155, 156, 157, 167, 171, 180, 181, 251, 264, 270, 288, 300, 301]}, "(ζ, ζ, 0)": {"ζ = 0": [0, 0, 0, 47, 47, 48, 50, 51, 55, 65, 68, 71, 73, 73, 74, 76, 76, 88, 106, 106, 108, 113, 125, 125, 126, 129, 139, 141, 151, 156, 156, 159, 160, 180, 182, 207, 259, 259, 260, 287, 300, 319], "ζ = 1/3*": [32, 39, 39, 45, 47, 47, 52, 54, 54, 67, 67, 68, 76, 76, 79, 86, 90, 90, 97, 103, 103, 105, 122, 122, 127, 127, 135, 145, 147, 147, 154, 157, 171, 171, 182, 182, 256, 256, 266, 293, 293, 304], "ζ = 1/2": [32, 37, 39, 45, 47, 49, 52, 52, 58, 63, 67, 69, 70, 79, 83, 84, 92, 94, 94, 102, 104, 104, 113, 121, 129, 132, 135, 140, 144, 155, 156, 157, 167, 171, 180, 181, 251, 264, 270, 288, 300, 301]}, "(0, 0, ζ)": {"ζ = 0": [0, 0, 0, 47, 47, 50, 50, 50, 55, 65, 68, 68, 73, 73, 76, 76, 78, 88, 106, 106, 108, 108, 125, 125, 126, 126, 139, 139, 141, 156, 156, 159, 159, 163, 180, 245, 259, 259, 260, 260, 311, 319], "ζ = 1/4*": [15, 15, 29, 42, 42, 51, 52, 52, 55, 63, 65, 65, 70, 70, 76, 81, 81, 91, 101, 105, 107, 107, 122, 122, 125, 125, 138, 138, 142, 157, 157, 159, 159, 164, 180, 244, 253, 253, 268, 268, 311, 318], "ζ = 1/2": [22, 22, 39, 39, 41, 53, 53, 54, 61, 62, 62, 64, 64, 70, 70, 83, 83, 94, 97, 103, 105, 105, 122, 122, 123, 123, 137, 137, 142, 157, 157, 159, 159, 164, 181, 244, 250, 250, 271, 271, 312, 318]}}, "density_of_states": {"bin_width_cm-1": 20, "percent_of_modes": [1, 5, 16, 14, 10, 10, 11, 10, 7, 2, 0, 0, 4, 5, 3, 4]}, "mean_frequency_cm-1": 125, "mean_frequency_by_element_cm-1": {"Cs": 54, "As": 158, "Cl": 142}, "debye_temperature_of_the_mean_frequency_K": 241, "widest_gap_cm-1": 0, "zero_point_energy_meV_per_atom": 23.3, "vibrational_free_energy_meV_per_atom": {"50 K": 22, "100 K": 15, "200 K": -13, "298 K": -51, "600 K": -214, "1000 K": -490}, "vibrational_entropy_J_per_K_mol_atoms": {"50 K": 7.9, "100 K": 18.6, "200 K": 33.2, "298 K": 42.6, "600 K": 59.7, "1000 K": 72.3}, "isochoric_heat_capacity_J_per_K_mol_atoms": {"50 K": 11.8, "100 K": 18.8, "200 K": 22.9, "298 K": 24.0, "600 K": 24.7, "1000 K": 24.9}, "isochoric_specific_heat_at_298_K_J_per_g_K": 0.387, "mean_on_site_force_constant_N_per_m": {"Cs": 26, "As": 143, "Cl": 53}, "rms_displacement_along_one_axis_at_298_K_Å": {"Cs": 0.164, "As": 0.128, "Cl": 0.16}, "rms_displacement_along_one_axis_at_0_K_Å": {"Cs": 0.051, "As": 0.047, "Cl": 0.066}, "rms_displacement_by_axis_at_298_K_Å": {"Cs": {"c": 0.162, "perpendicular to c": 0.165}, "As": {"c": 0.123, "perpendicular to c": 0.131}, "Cl": {"c": 0.157, "perpendicular to c": 0.161}}}, "ground_state": {"method": "r²SCAN+rVV10", "program": "dft", "energy_above_hull_meV_per_atom": 0, "magnetic_order": "none"}, "notes_on_the_results": {"notes": ["The optical frequencies at Γ are without the shift of the longitudinal modes, which takes none above the highest.", "The zone's boundary is listed only where a wave doubles the cell. The softest mode there has 50% of its kinetic energy on Cs, 31% on Cl and 19% on As, and moves the atoms mostly perpendicular to c. Cs moves furthest.", "The spectrum has no gap wider than 6 cm⁻¹.", "The remaining notes are on the crystal's structure and ground state.", "The crystal's relaxation began in space group P321 with 14 atoms in the primitive cell, and ended within 0.03 Å of the higher symmetry of space group P-3m1."]}, "run_times": {"this_property": ["r²SCAN+rVV10 single point (14 atoms, 4×4×4 k-mesh): 17 s on 4 vCPUs (AMD EPYC).", "r²SCAN+rVV10 single point, 47 runs: from 9 s (14 atoms, 4×4×4 k-mesh) to 31 s (28 atoms, 32 k-points) on 16 vCPUs (AMD EPYC), summing to 15 min.", "r²SCAN DFPT permittivity and Born charges with their ground state (14 atoms, 36 k-points, further k-points of its own for the field's response): 20 s on 16 vCPUs (AMD EPYC).", "phonopy, phonon spectrum and thermal properties from given force constants (14 atoms): 2 s on 4 vCPUs (AMD EPYC).", "phonopy, phonon density of states from given force constants (14 atoms): 2 s on 4 vCPUs (AMD EPYC).", "phonopy, phonon dispersion from given force constants (14 atoms): 1 s on 4 vCPUs (AMD EPYC).", "Together these used 4.0 vCPU-hours."]}}